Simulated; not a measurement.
{"formula": "Ag2Zn3Al7", "space_group": "P2/m", "property": "electric field gradients and quadrupole couplings", "method": {"name": "r²SCAN", "program": "dft", "known_error": "In our tests on 74 crystals, 83 quadrupole couplings of various elements lay typically 10% from the measured ones, and within 25% four times in five, though small ones can be far off."}, "notes": ["The gradients are for atoms at rest. Vzz is the tensor's principal value of largest size. A coupling is the size of eQVzz/h, for the isotope's tabulated quadrupole moment Q (Stone, IAEA, INDC(NDS)-0833, 2021). A site's number counts its element's sites in the structure's order."], "caution": "Some of these results are doubtful; see the notes after them.", "values": {"sites": {"Ag": {"Vzz_1e21_V_per_m2": -3.02, "asymmetry": 0.75}, "Zn1": {"Vzz_1e21_V_per_m2": 1.64, "asymmetry": 0.54, "isotope": "67Zn", "quadrupole_coupling_size_MHz": 4.83, "highest_NQR_line_MHz": 1.38}, "Zn2": {"Vzz_1e21_V_per_m2": -2.9, "asymmetry": 0.67, "isotope": "67Zn", "quadrupole_coupling_size_MHz": 8.56, "highest_NQR_line_MHz": 2.39}, "Al1": {"Vzz_1e21_V_per_m2": -0.9, "asymmetry": 0.41, "Vzz_axis": "at 22° to its shortest bond (to Al)", "isotope": "27Al", "quadrupole_coupling_size_MHz": 3.18, "highest_NQR_line_MHz": 0.927}, "Al2": {"Vzz_1e21_V_per_m2": -0.45, "asymmetry": 0.44, "Vzz_axis": "towards a neighbouring Ag", "isotope": "27Al", "quadrupole_coupling_size_MHz": 1.6, "highest_NQR_line_MHz": 0.463}, "Al3": {"Vzz_1e21_V_per_m2": 1.16, "asymmetry": 0.28, "Vzz_axis": "at 53° to its shortest bond (to Ag)", "isotope": "27Al", "quadrupole_coupling_size_MHz": 4.13, "highest_NQR_line_MHz": 1.22}, "Al4": {"Vzz_1e21_V_per_m2": 0.49, "asymmetry": 0.64, "Vzz_axis": "along b (towards a neighbouring Al)", "isotope": "27Al", "quadrupole_coupling_size_MHz": 1.72, "highest_NQR_line_MHz": 0.484}}}, "structure": {"cell": {"a": 4.733, "b": 2.854, "c": 14.801, "beta": 91.58}, "sites": [["Ag", "2m", 0.2789, 0, 0.7009], ["Zn", "1a", 0, 0, 0], ["Zn", "2n", 0.2534, 0.5, 0.5475], ["Al", "1e", 0.5, 0.5, 0], ["Al", "2m", 0.2355, 0, 0.3908], ["Al", "2m", 0.3425, 0, 0.1584], ["Al", "2n", 0.1454, 0.5, 0.8482]], "relaxed_in": "r²SCAN", "starting_structure": "a calculated one from the Alexandria database"}, "ground_state": {"method": "r²SCAN", "program": "dft", "energy_above_hull_meV_per_atom": 110, "magnetic_order": "none"}, "notes_on_the_results": {"notes": ["At Al1, a coarser mesh of k-points changes the gradient by 9%.", "At Al3, a coarser mesh of k-points changes the gradient by 5%.", "By Löwdin's projections, Al1's p orbital along the axis of Vzz holds 0.72 electrons, and the two across it 0.81 each on average; Al3's p orbital along the axis of Vzz holds 0.72 electrons, and the two across it 0.72 each on average; Al4's p orbital along the axis of Vzz holds 0.74 electrons, and the two across it 0.82 each on average. These counts move charge from anions to cations, so they compare only between sites with like neighbours, and to about 0.03 electron. In our tests an imbalance of under 0.2 electron followed the gradient poorly.", "At Ag, Zn1 and Zn2, a coarser mesh of k-points may change the gradient by up to a quarter, or by 0.04 × 10²¹ V/m² where it is small."]}, "run_times": {"this_property": ["r²SCAN single point with electric field gradients, 2 runs (12 atoms): 8 s (486 k-points) and 18 s (924 k-points) on 16 vCPUs.", "r²SCAN single point (12 atoms, 486 k-points): 13 s on 16 vCPUs (AMD EPYC).", "Together these used 10 vCPU-minutes."]}}